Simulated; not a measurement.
{"formula": "PdCuZn2", "space_group": "P4/mmm", "property": "relaxed structure and formation energy", "method": {"name": "r²SCAN", "program": "dft", "known_error": "On alloys and other crystals with few anions or none in our tests, it missed measured formation enthalpies by 0.05 eV per atom and volumes by 1.5% on average. Its competing phases and elements may have used any of our builds. Put on one zero, their energies agreed within 0.13 meV per atom in nine of ten, but about one magnetic run in fifty ended in another state."}, "notes": ["A learned potential took the relaxation's first steps, and DFT finished it. No distortion of lower symmetry was looked for, except any that an order of spins or orbitals brings, so the crystal may be unstable against one.", "The hull is built from a list of measured and predicted phases of these elements, in the same method. Most of those were relaxed by a learned potential and then loosely by DFT, which in a few left the potential's cell as it was.", "In our tests the cohesive energies of 22 transition metals missed by 0.4 eV per atom on average, and a compound carries its elements' errors in proportion.", "The states at the Fermi level are averaged over about 0.1 eV.", "The formation energy is relative to fcc Pd (ferromagnetic in r²SCAN, unlike the real metal; the moments lower that metal by about 10 meV per Pd atom), fcc Cu and hcp Zn."], "structure": {"cell": {"a": 2.989, "c": 5.92}, "sites": [["Pd", "1a", 0, 0, 0], ["Cu", "1b", 0, 0, 0.5], ["Zn", "2h", 0.5, 0.5, 0.2623]], "relaxed_in": "r²SCAN", "before_relaxation": {"source": "a calculated one from the Alexandria database", "space_group": "P4/mmm", "cell": {"a": 3.109, "c": 5.727}, "sites": [["Pd", "1a", 0, 0, 0], ["Cu", "1b", 0, 0, 0.5], ["Zn", "2h", 0.5, 0.5, 0.2601]]}}, "values": {"formation_energy_eV_per_atom": -0.331, "energy_above_hull_meV_per_atom": 22, "cohesive_energy_eV_per_atom": 3.07, "band_gap_eV": 0.0, "states_at_fermi_level_per_eV_per_atom": 0.31, "unenhanced_sommerfeld_coefficient_mJ_per_K2_per_mol_of_atoms": 0.73, "density_g_per_cm3": 9.44, "volume_Å3_per_atom": 13.23, "magnetic_order": "none", "dimensions_of_bonding": 3, "is_polar": false, "nearest_neighbours_Å": {"Cu–Zn": 2.54, "Pd–Zn": 2.62}, "neighbours": {"Pd": "8 Zn at 2.62 Å, 2 Cu at 2.96 Å and 4 Pd at 2.99 Å", "Cu": "8 Zn at 2.54 Å, 2 Pd at 2.96 Å and 4 Cu at 2.99 Å", "Zn": "4 Cu at 2.54 Å, 4 Pd at 2.62 Å and 5 Zn (1 at 2.81 and 4 at 2.99 Å)"}, "lowest_mixture_of_other_formulas": [{"formula": "PdZn", "space_group": "P4/mmm", "share_of_atoms": 0.5, "formation_energy_eV_per_atom": -0.596, "structure_is_from": "the Materials Project"}, {"formula": "Cu5Zn8", "space_group": "I-43m", "share_of_atoms": 0.342, "formation_energy_eV_per_atom": -0.126, "structure_is_from": "the Materials Project"}, {"formula": "Cu3Zn", "space_group": "Pm-3m", "share_of_atoms": 0.158, "formation_energy_eV_per_atom": -0.076, "structure_is_by_analogy": true}], "energy_above_that_mixture_meV_per_atom": 22}, "notes_on_the_results": {"notes": ["Another structure of this formula, one from Alexandria in space group P4/mmm too but with its atoms arranged differently, lies 7 meV per atom below the crystal. That structure has a formation energy of −0.338 eV per atom and 13.3 Å³ per atom, and is listed with 4 atoms in its primitive cell. On its own mesh of k-points, that structure's gap is zero in r²SCAN.", "No lower state came from starting with parallel spins."]}, "run_times": {"relaxation_and_ground_state": ["The learned potential PET-MAD, first guess at the structure, which DFT may not use (4 atoms): 12 s on 4 vCPUs (AMD EPYC).", "r²SCAN single point, 4 runs (4 atoms): from 7 s (576 k-points, light settings) to 12 s (576 k-points, spin-polarised, light settings) on 4 vCPUs (Intel Xeon), summing to 37 s.", "r²SCAN relaxation (4 atoms, 720 k-points, 5 steps): 5 s on 4 vCPUs (AMD EPYC).", "r²SCAN relaxation (4 atoms, 3,872 k-points, 7 steps): 11 s on 16 vCPUs (Intel Xeon).", "r²SCAN single point with band energies (4 atoms, 810 k-points, bands at 364 k-points): 14 s on 4 vCPUs (Intel Xeon).", "Together these used 7.5 vCPU-minutes."]}}